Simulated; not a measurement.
{"formula": "Y2ScIn", "space_group": "Imm2", "property": "plasma frequency and Fermi velocity", "method": {"name": "r²SCAN", "program": "The DFT code and BoltzTraP2 26.3.1", "known_error": "In our tests on 28 metals, its plasma frequencies missed the measured ones by 13% in the median and were mostly too high, most of all in the magnets Fe and FeSn, at 1.7 and 2.6 times the measured."}, "notes": ["BoltzTraP2 interpolated the bands from 308 irreducible k-points. The sums over the Fermi surface are at 300 K, without spin–orbit coupling. The plasma frequency is Drude's, unscreened. All electrons are taken to have one mean free path λ, which isn't calculated. Correlations that make electrons heavier are left out."], "values": {"plasma_frequency_eV": 2.97, "rms_fermi_velocity_1e5_m_per_s": 3.13, "resistivity_times_mean_free_path_1e-16_ohm_m2": 18.6, "lowest_plasma_frequency_eV": 2.52, "highest_plasma_frequency_eV": 3.39, "resistivity_times_mean_free_path_along_best_axis_1e-16_ohm_m2": 15.7, "resistivity_times_mean_free_path_along_worst_axis_1e-16_ohm_m2": 23.3}, "structure": {"cell": {"a": 3.797, "b": 5.234, "c": 11.214}, "sites": [["Y", "2a", 0, 0, 0], ["Y", "2b", 0, 0.5, 0.2215], ["Sc", "2a", 0, 0, 0.4447], ["In", "2b", 0, 0.5, 0.7352]], "relaxed_in": "r²SCAN", "starting_structure": "a calculated one from the Alexandria database"}, "ground_state": {"method": "r²SCAN", "program": "dft", "energy_above_hull_meV_per_atom": 60, "magnetic_order": "none"}, "notes_on_the_results": {"notes": ["The plasma frequency is 3.39 eV along a, 2.93 along b and 2.52 along c, with a root mean square of 2.97. On their own k-mesh, these sums have 0.96 states per eV and atom at the Fermi level.", "The resistivity times λ is 15.7 × 10⁻¹⁶ Ω m² along a, 18.3 along b and 23.3 along c, with a harmonic mean of 18.6.", "The remaining notes are on the crystal's structure and ground state.", "Another structure of this formula, one from Alexandria in space group P2_1/m, lies 17 meV per atom below the crystal."]}, "run_times": {"this_property": ["r²SCAN single point with band energies, 3 runs (4 atoms, 432 k-points): from 25 s (bands at 320 k-points) to 56 s (bands at 308 k-points) on 4 vCPUs, summing to 1.9 min.", "BoltzTraP2, band interpolation and Boltzmann transport, 2 runs (4 atoms): 3 s (4 bands, 112 irreducible k-points) and 4 s (5 bands, 308 irreducible k-points) on 4 vCPUs (AMD EPYC).", "Together these used 8.3 vCPU-minutes."]}}